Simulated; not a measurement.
{"formula": "KGeH3", "space_group": "P2_1/m", "property": "refractive index and optical absorption", "method": {"name": "r²SCAN by independent particles, moved to HSE06's gap, without excitons, local fields, phonons or spin–orbit coupling", "program": "dft", "known_error": "In our tests on 54 crystals with direct gaps over 1.2 eV, it missed the refractive index measured below the gap by 3% on average, while Abbe numbers were about a quarter too high, and absorption near the edge was often only half the measured."}, "notes": ["The onsets share the error of HSE06's gap. In our tests on 150 semiconductors to which it gave 1 to 4 eV, HSE06 missed the measured gap by 0.3 eV on average, and was up to about 1 eV too narrow in ionic ones.", "The remaining notes are on the crystal's structure and ground state.", "The gap in r²SCAN is typically 20 to 30% too narrow, by our tests."], "structure": {"cell": {"a": 4.789, "b": 5.369, "c": 6.956, "beta": 110.13}, "sites": [["K", "2e", 0.1412, 0.25, 0.2529], ["Ge", "2e", 0.3817, 0.25, 0.8195], ["H", "2e", 0.7221, 0.25, 0.8363], ["H", "4f", 0.3018, 0.0346, 0.649]], "relaxed_in": "r²SCAN", "starting_structure": "a calculated one, made by putting other elements into a structure from the Materials Project or the Crystallography Open Database and relaxing it with the learned potential PET-OMat"}, "values": {"refractive_index_at_long_wavelengths": 1.93, "electronic_permittivity": 3.71, "refractive_index_at_589_nm": 2.03, "refractive_index_at_589_nm_by_polarisation": {"perpendicular to the ab plane": 2.0, "along b": 2.04, "along a": 2.06}, "birefringence_at_long_wavelengths": 0.035, "birefringence_at_589_nm": 0.062, "abbe_number": 11, "onset_of_direct_absorption_at_1_per_μm_eV": 3.27, "onset_above_band_gap_eV": 0.16, "onset_of_direct_absorption_at_10_per_μm_eV": 3.43, "direct_absorption_at_589_nm_per_μm": 0, "efficiency_of_an_ideal_solar_cell_0.5_μm_thick_by_direct_absorption_percent": 2.3}, "ground_state": {"method": "r²SCAN", "program": "dft", "energy_above_hull_meV_per_atom": 0, "magnetic_order": "none"}, "notes_on_the_results": {"notes": ["Every transition is moved up by 0.38 eV, which makes the least direct gap 3.25 eV, as in HSE06. The band gap in HSE06 is 3.11 eV, and without phonons nothing is absorbed between the two.", "The transition across r²SCAN's least direct gap, at Γ, is allowed: its Kane energy 2|p|²/m is 2.64 eV, as a mean over polarisations.", "Some polarisation reaches 1 per μm at 3.25 eV, and at 3.37 eV all of them do, a spread of 0.12 eV. The first polarisation lies at 15° from a and the last perpendicular to the ab plane, 76° apart.", "Up to 10 eV, the mean ε₂, smoothed by 0.1 eV, has peaks of 5.3 at 4.6 eV and 5.1 at 7.1 eV.", "Sunlight (AM1.5G) offers 1.3 mA/cm² above the band gap of 3.11 eV, of which a film 500 nm thick on a mirror, with no reflection at its front, absorbs 0.9 by direct transitions. With only the radiative loss of a perfect absorber with that gap, a film's efficiency would be 2.3%."]}, "run_times": {"this_property": ["HSE06 single point with band energies (10 atoms, 60 k-points, bands at 1 k-point): 5 s on 16 vCPUs (AMD EPYC 9R45).", "r²SCAN single point with independent-particle optics (10 atoms, 96 k-points, 48-point k-mesh for the optics, 61 bands, k·p interpolation between the k-points): 15 s on 4 vCPUs (AMD EPYC).", "r²SCAN single point with independent-particle optics (10 atoms, 96 k-points, 1 k-point for the optics, 18 empty bands): 6 s on 4 vCPUs (AMD EPYC).", "Together these used 2.7 vCPU-minutes."]}}